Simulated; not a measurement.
{"formula": "Mo2BC", "space_group": "Cmcm", "property": "sound speeds, the Debye temperature, and rough estimates of the thermal conductivity", "method": {"name": "Christoffel's equation for sound, starting from the crystal as relaxed in LAK", "program": "VASP 6.6.1", "run_in": "LAK", "by_quantity": ["Debye temperature, longitudinal speed of sound, transverse speed of sound: LAK, from the elastic constants"], "in_general": "The elastic constants, from strained cells in the ground state's own method, give the speeds and the Debye temperature. Cahill's model gives the conductivity of a glass, and Slack's formula a rough one for the crystal, with no scattering calculated and the anharmonicity guessed from Poisson's ratio. In our test on 51 measured crystals, with r²SCAN's elastic constants, Slack's was typically off by a factor of 2.6, either way. The ground state's own program gives the stresses. Our own scripts fit the elastic constants to them, and apply the published formulas."}, "structure": {"cell": {"a": 3.121, "b": 17.532, "c": 3.086}, "sites": [["Mo", "4c", 0, 0.0718, 0.25], ["Mo", "4c", 0, 0.315, 0.25], ["B", "4c", 0, 0.472, 0.25], ["C", "4c", 0, 0.1912, 0.25]], "relaxed_in": "LAK", "starting_structure": "a calculated one from the Materials Project"}, "values": {"longitudinal_sound_speed_of_a_polycrystal_in_km/s": 8.18, "shear_sound_speed_of_a_polycrystal_in_km/s": 4.7, "Debye_mean_of_the_sound_speeds_in_km/s": 5.21, "highest_sound_speed_in_any_direction_in_km/s": 8.59, "lowest_sound_speed_in_any_direction_in_km/s": 4.48, "acoustic_impedance_of_a_polycrystal_in_MRayl": 69.1, "Debye_temperature_from_the_elastic_constants_in_K": 708, "least_lattice_thermal_conductivity_at_300_K_by_Cahill's_model_in_W/(m_K)": 1.49, "lattice_thermal_conductivity_at_300_K_by_Slack's_formula_in_W/(m_K)": null}, "notes_on_the_results": {"notes": ["Sound, from the elastic constants by VASP's LAK: in a polycrystal 8.18 km/s lengthwise and 4.70 in shear, from a bulk modulus of 316 GPa, a shear modulus of 187 GPa and a density of 8.45 g/cm³. Its acoustic impedance is 69.1 MRayl.", "The three waves' speeds in km/s are 7.97, 5.40 and 4.56 along a; 8.07, 4.56 and 4.48 along b; 8.19, 5.40 and 4.48 along c. Over all directions they range from 4.48 to 8.59.", "Debye temperature: 708 K, from a mean speed of 5.21 km/s, which is over the single crystal's directions and weights the slowest waves most.", "Cahill's model gives 1.49 W/(m K) at 300 K for the conductivity that its lattice would have as a glass, which is roughly the least that it could have.", "In LAK it is a metal, whose electrons carry and scatter heat, so Slack's estimate is left out."]}, "run_times": {"this_calculation": ["The learned potential PET-OMat, finite-difference Hessian to precondition DFT's relaxation, 6 runs (8 atoms): 9 to 10 s each on 4 vCPUs (AMD EPYC), summing to 58 s.", "VASP, LAK relaxation in a fixed cell for the elastic constants, 6 runs (8 atoms, 22×22×22 k-mesh): from 1.8 h (5 steps) to 3.5 h (6 steps) on 32 vCPUs, summing to 16 h.", "Together these used 503 vCPU-hours."]}}